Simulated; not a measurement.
{"formula": "TaCoNi4", "space_group": "P6/mmm", "property": "relaxed structure and formation energy", "method": {"name": "r²SCAN", "program": "dft", "known_error": "On magnetic metals in our tests, it missed measured formation enthalpies by 0.08 eV per atom and volumes by 2% on average. Its competing phases and elements may have used any of our builds. Put on one zero, their energies agreed within 0.13 meV per atom in nine of ten, but about one magnetic run in fifty ended in another state."}, "notes": ["A learned potential took the relaxation's first steps, and DFT finished it. No distortion of lower symmetry was looked for, except any that an order of spins or orbitals brings, so the crystal may be unstable against one.", "The values with spin–orbit coupling rest on a further run, with no atom moved and the spins started along c. All the others leave it out.", "The hull is built from a list of measured and predicted phases of these elements, in the same method. Most of those were relaxed by a learned potential and then loosely by DFT, which in a few left the potential's cell as it was.", "In our tests the cohesive energies of 22 transition metals missed by 0.4 eV per atom on average, and a compound carries its elements' errors in proportion.", "The states at the Fermi level are averaged over about 0.1 eV.", "The formation energy is relative to bcc Ta, ferromagnetic fcc Co (lower in r²SCAN than its usual form) and ferromagnetic fcc Ni.", "Our list of phases has no other structure of this formula, so none was compared.", "r²SCAN puts the magnetic metals Cr, Fe and Co too low in energy beside many of their compounds, so one that has been made can seem unstable, most of all where that element is among its competing phases. In our tests, the formation energies of CoSb, Co₂P, Zr₂Co, HfCo₂, FeGe, FeSi and Cr₃Si lay about 0.1 to 0.2 eV per atom above measured ones, but those of Pt's alloys with Cr or Fe (CrPt₃, FePt, FePt₃ and Fe₃Pt) lay about as far below.", "r²SCAN can give a metal moments that are too large, or that the real one lacks, and can choose the wrong order."], "caution": "Some of these results are doubtful; see the notes after them.", "structure": {"cell": {"a": 4.008, "c": 4.965}, "sites": [["Ta", "1a", 0, 0, 0], ["Co", "1b", 0, 0, 0.5], ["Ni", "4h", "1/3", "2/3", 0.263]], "relaxed_in": "r²SCAN", "before_relaxation": {"source": "a calculated one from the Alexandria database", "space_group": "P6/mmm", "cell": {"a": 4.056, "c": 4.982}, "sites": [["Ta", "1a", 0, 0, 0], ["Co", "1b", 0, 0, 0.5], ["Ni", "4h", "1/3", "2/3", 0.2615]]}}, "values": {"formation_energy_eV_per_atom": -0.096, "energy_above_hull_meV_per_atom": 139, "cohesive_energy_eV_per_atom": 5.31, "band_gap_eV": 0.0, "states_at_fermi_level_per_eV_per_atom": 0.51, "unenhanced_sommerfeld_coefficient_mJ_per_K2_per_mol_of_atoms": 1.2, "density_g_per_cm3": 11.41, "volume_Å3_per_atom": 11.51, "magnetic_order": "ferromagnetic", "kind_of_order_is_decided_in_this_method": false, "net_moment_μB_per_formula_unit": 1.22, "formation_energy_with_spin_orbit_eV_per_atom": -0.099, "band_gap_with_spin_orbit_eV": 0.0, "states_at_fermi_level_with_spin_orbit_per_eV_per_atom": 0.52, "dimensions_of_bonding": 3, "is_polar": false, "nearest_neighbours_Å": {"Ni–Ni": 2.31, "Ta–Co": 2.48}, "neighbours": {"Ta": "2 Co at 2.48 Å and 12 Ni at 2.66 Å", "Co": "2 Ta at 2.48 Å and 12 Ni at 2.60 Å", "Ni": "5 Ni (3 at 2.31, 1 at 2.35 and 1 at 2.61 Å), 3 Co at 2.60 Å and 3 Ta at 2.66 Å"}, "lowest_mixture_of_other_formulas": [{"formula": "TaNi3", "space_group": "I4/mmm", "share_of_atoms": 0.667, "formation_energy_eV_per_atom": -0.341, "structure_is_from": "the Materials Project"}, {"formula": "CoNi", "space_group": "Pmma", "share_of_atoms": 0.333, "formation_energy_eV_per_atom": -0.024, "structure_is_from": "our own calculations"}], "energy_above_that_mixture_meV_per_atom": 139}, "notes_on_the_results": {"notes": ["Another state ties with parallel spins, which are shown by convention.", "The magnetic order is undecided, since the lowest states are too close to rank with confidence."]}, "run_times": {"relaxation_and_ground_state": ["The learned potential PET-OMat, first guess at the structure, which DFT may not use (6 atoms): 9 s on 4 vCPUs (AMD EPYC).", "r²SCAN single point, 8 runs: from 4 s (6 atoms, 800 k-points, light settings) to 42 s (6 atoms, 12×12×12 k-mesh, spin-polarised) on 4 vCPUs, summing to 2.6 min.", "r²SCAN single point, 6 runs (spin-polarised): from 5 s (12 atoms, 400 k-points, light settings) to 56 s (24 atoms, 432 k-points) on 16 vCPUs, summing to 3.0 min.", "r²SCAN relaxation (6 atoms, 648 k-points, spin-polarised, 5 steps): 11 s on 4 vCPUs (AMD EPYC).", "r²SCAN relaxation, 2 runs (spin-polarised, 5 steps): 21 s (12 atoms, 324 k-points) and 40 s (24 atoms, 162 k-points) on 16 vCPUs (Intel Xeon).", "r²SCAN single point (12 atoms, 432 k-points, spin-polarised, light settings): 67 s on 16 vCPUs (Intel Xeon).", "r²SCAN single point with band energies (6 atoms, 12×12×12 k-mesh, bands at 228 k-points, spin-polarised): 12 s on 16 vCPUs (Intel Xeon).", "r²SCAN single point with density of states (6 atoms, 294 k-points, 2,352-point k-mesh for the density of states, spin-polarised): 22 s on 4 vCPUs (Intel Xeon).", "r²SCAN+SOC single point with density of states (6 atoms, 294 k-points, 2,352-point k-mesh for the density of states): 20 s on 16 vCPUs (Intel Xeon).", "Together these used 1.7 vCPU-hours."]}}